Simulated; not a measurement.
{"formula": "Cu2TiSe3", "space_group": "C2/m", "property": "point defect", "of": {"defect": "Ti vacancy"}, "method": {"name": "r²SCAN supercell at one k-point, searched from several starting structures in PBEsol, corrected for its size, and set against HSE06's band edges", "program": "VASP 6.6.1, with our DFT code for the band edges and the permittivity, and pydefect 0.10.1 for the correction"}, "notes": ["Charges from +2 to −4 were calculated, in a supercell of 48 atoms whose images lie 10.1 Å apart. There, at one mean-value k-point, away from Γ, VASP relaxed 43 defect structures with PBEsol, and then, with r²SCAN, the best at each charge that the defect held. A relaxation stops, often at its first step in the second functional, once it is predicted to gain under 4 meV more in the first or 8 meV in the second, and that gain is counted. One that runs out of steps may have up to 50 meV left. The size correction (after Kumagai and Oba) uses a static permittivity of 12 to 31 by axis, from our DFT code's perturbation theory with r²SCAN. That functional gives this crystal a direct gap of only 0.47 eV, so the permittivity is a rough one, from a coarse k-mesh that avoids the points of high symmetry.", "At a charge of −2 or above, the vacancy's holes can bond the anions around it in many ways. So further starting structures brought those anions together, or moved one towards the empty site. The most promising new structures, if any, were also relaxed in r²SCAN, and count where it finds them clearly lower. A still lower one isn't ruled out.", "The remaining notes are on the crystal's structure and ground state.", "r²SCAN puts Cu's and Ag's filled d levels too high, so such a compound's gap is typically 0.6 to 1.1 eV too narrow, and can close."], "caution": "Some of these results are doubtful; see the notes after them.", "structure": {"cell": {"a": 18.724, "b": 3.758, "c": 6.691, "beta": 95.09}, "sites": [["Cu", "4i", 0.0418, 0, 0.1635], ["Cu", "4i", 0.2898, 0, 0.5626], ["Ti", "4i", 0.3532, 0, 0.9427], ["Se", "4i", 0.0901, 0, 0.8431], ["Se", "4i", 0.2448, 0, 0.2107], ["Se", "4i", 0.4172, 0, 0.6409]], "relaxed_in": "r²SCAN", "starting_structure": "a calculated one, made by putting other elements into a structure from the Materials Project or the Crystallography Open Database and relaxing it with the learned potential PET-OMat"}, "values": {"host_band_gap_eV": 0.84, "stable_charges": [0, -1, -2], "further_charges_may_be_stable": true, "transition_levels": [{"charges": "0/-1", "above_valence_band_eV": 0.03, "below_conduction_band_eV": 0.81}, {"charges": "-1/-2", "above_valence_band_eV": 0.1, "below_conduction_band_eV": 0.74, "kind": "shallow acceptor"}], "formation_energy_with_fermi_level_at_valence_band_top_eV": {"+1": 2.84, "0": 2.25, "-1": 2.28, "-2": 2.38, "-3": 3.46}, "formation_energy_with_fermi_level_in_mid_gap_eV": 1.54, "growth_for_these_energies": {"favours_the_defect": "most", "chemical_potentials_from_elements_at_0_K_eV": {"Ti": -3.09}, "in_equilibrium_with": ["solid TiSe₂ from the Materials Project", "solid Cu₃TiSe₄ from OQMD"]}, "opposite_growth": {"chemical_potentials_from_elements_at_0_K_eV": {"Ti": -2.51}, "in_equilibrium_with": ["elemental Cu", "solid TiSe₂ from the Materials Project"], "adds_to_formation_energy_eV": 0.58}}, "ground_state": {"method": "r²SCAN", "program": "our DFT code", "energy_above_hull_meV_per_atom": 0, "magnetic_order": "none"}, "notes_on_the_results": {"notes": ["Aligned by the mean electrostatic potential, HSE06's valence-band top lies 0.35 eV below r²SCAN's, and its conduction-band bottom 0.16 eV above r²SCAN's, whose gap is 0.33 eV with the supercell's settings. Unless it is said below, a deep level stays put while those edges move, so its depth changes by that edge's shift.", "The level (−1/−2) is shallow: no deeper state of its hole was found by a search that began in PBEsol, and a hydrogen-like model with a calculated band mass of 0.59 free-electron masses binds it by roughly 0.1 eV.", "At a charge of −2, one Cu atom nearby moves 1.2 Å towards the site, and then has 3 Se at 2.26 to 2.36 Å. At a charge of 0, one Se atom nearby moves 1.7 Å towards the site, and then has 3 Cu at 2.43 Å and 2 Se at 2.74 Å.", "With the Fermi level at the conduction-band bottom, Cu on Ti's site and a distant vacancy of Cu together cost 0.6 eV less, so there this vacancy may turn into such a pair.", "These numbers aren't settled, and are only for information. With the Fermi level at the valence-band top, the formation energy came out at 4.91 eV at a charge of −4.", "With the Fermi level at the valence-band top, the formation energy is 4.07 eV at a charge of +2. By these runs that charge is never stable, and in a larger cell the defect may not keep it.", "At a charge of +1 and −3, where it isn't stable, the last carriers may be the band's own, which only so small a cell holds near the defect. Only the nearest neighbours are listed, so longer bonds may be left out."], "on_the_method": {"known_error": "This sort of defect wasn't checked systematically, but donors' levels deeper than 0.1 eV were 0.4 eV from measured ones on average, and anion vacancies' 0.6 eV; formation energies were 0.5 eV off for Schottky and Frenkel pairs, nearly all in halides, and a like calculation of neutral oxygen vacancies was 0.8 eV off."}}, "run_times": {"this_property": ["Our DFT code, r²SCAN single point (12 atoms, 36 k-points): 9 s on 4 vCPUs (Intel Xeon).", "Our DFT code, HSE06 single point with band energies (12 atoms, 80 k-points, bands at 4 k-points): 4.3 min on 16 vCPUs (AMD EPYC).", "Our DFT code, HSE06 single point (12 atoms, 80 k-points): 3.1 min on 16 vCPUs (AMD EPYC).", "Our DFT code, r²SCAN single point with band energies (12 atoms, 135 k-points, bands at 4 k-points): 23 s on 4 vCPUs (Intel Xeon).", "Our DFT code, r²SCAN DFPT permittivity and Born charges with their ground state (12 atoms, 36 k-points): 3.6 min on 16 vCPUs (AMD EPYC).", "Our DFT code, r²SCAN DFPT Γ-point phonons with their ground state (12 atoms, 36 k-points): 16 min on 16 vCPUs (AMD EPYC).", "pydefect, finite-size charge corrections, 39 runs: 2 to 4 s each on 4 vCPUs (AMD EPYC), summing to 1.8 min.", "Its runs, timed or not, include those on the perfect crystal, and any on an element, but not those behind its hull of competing phases."]}}